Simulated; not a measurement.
{"formula": "Cr2FeAl", "space_group": "Immm", "property": "magnetic moments under pressure", "method": {"name": "r²SCAN, from cells of slightly less and more volume with the shape and atoms relaxed, at 0 K", "program": "dft", "known_error": "In our tests of r²SCAN on three strongly magnetic metals, the net moment's fall with pressure was within 12% of the measured one in two of them, but three times too small in YFe₂, and in 29 crystals whose d ln m/d ln V was 1 or more, another meta-GGA found no magnetic order in half, and typically differed by a factor of two in the rest."}, "notes": ["r²SCAN can give V, Cr or Mn moments that are too large, or that the real metal lacks, and may then make it far too soft. In one test, on ten metals in which a third or more of the atoms were of those elements and had at least 1 μB, three bulk moduli were 24 to 43% below the measured ones, and the rest within 18%.", "The remaining notes are on the crystal's structure and ground state.", "r²SCAN puts the magnetic metals Cr, Fe and Co too low in energy beside many of their compounds, so one that has been made can seem unstable, most of all where that element is among its competing phases.", "r²SCAN can give a metal moments that are too large, or that the real one lacks, and can choose the wrong order."], "structure": {"cell": {"a": 3.027, "b": 3.921, "c": 8.391}, "sites": [["Cr", "4i", 0, 0, 0.238], ["Fe", "2b", 0, 0.5, 0.5], ["Al", "2d", 0.5, 0, 0.5]], "relaxed_in": "r²SCAN", "starting_structure": "a calculated one from the Alexandria database"}, "values": {"log_moment_slope_with_log_volume": 1.99, "hydrostatic_bulk_modulus_GPa": 122}, "ground_state": {"method": "r²SCAN", "program": "dft", "energy_above_hull_meV_per_atom": 156, "magnetic_order": "antiferromagnetic"}, "notes_on_the_results": {"notes": ["With 2% less and more volume (steps of 0.02 in ln V), and the shape and atoms relaxed, in the same magnetic order, the pressure changes by +2.50 and −2.37 GPa, which is a bulk modulus of 122 GPa. Each 1% of volume changes a by 0.41%, b by 0.22% and c by 0.36%.", "The integral of the spin density's size, which is 1.55 μB per atom, changes by −4.15% when squeezed and by +3.81% when stretched, so d ln m/d ln V is 1.99."]}, "run_times": {"this_property": ["r²SCAN relaxation in a fixed cell, 6 runs (8 atoms, 880 k-points, spin-polarised): from 10 s (1 step) to 17 s (3 steps) on 16 vCPUs (AMD EPYC), summing to 82 s."]}}